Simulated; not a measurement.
{"formula": "Ti2Mn3Ge", "space_group": "R-3m", "property": "relaxed structure and formation energy", "method": {"name": "r²SCAN", "program": "dft", "known_error": "On magnetic metals in our tests, it missed measured formation enthalpies by 0.08 eV per atom and volumes by 2% on average. Its competing phases and elements may have used any of our builds. Put on one zero, their energies agreed within 0.13 meV per atom in nine of ten, but about one magnetic run in fifty ended in another state."}, "notes": ["A learned potential took the relaxation's first steps, and DFT finished it. No distortion of lower symmetry was looked for, except any that an order of spins or orbitals brings, so the crystal may be unstable against one.", "The hull is built from a list of measured and predicted phases of these elements, in the same method. Most of those were relaxed by a learned potential and then loosely by DFT, which in a few left the potential's cell as it was.", "In our tests the cohesive energies of 22 transition metals missed by 0.4 eV per atom on average, and a compound carries its elements' errors in proportion.", "The states at the Fermi level are averaged over about 0.1 eV.", "The formation energy is relative to ω-Ti (lower in r²SCAN than its usual form), antiferromagnetic δ-Mn (lower in r²SCAN than its usual form) and diamond Ge.", "r²SCAN can give a metal moments that are too large, or that the real one lacks, and can choose the wrong order."], "caution": "Some of these results are doubtful; see the notes after them.", "structure": {"cell": {"a": 4.898, "c": 12.347}, "sites": [["Ti", "6c", 0, 0, 0.3759], ["Mn", "9d", 0.5, 0, 0.5], ["Ge", "3a", 0, 0, 0]], "relaxed_in": "r²SCAN", "before_relaxation": {"source": "a calculated one from the Alexandria database", "space_group": "R-3m", "cell": {"a": 4.753, "c": 12.154}, "sites": [["Ti", "6c", 0, 0, 0.3799], ["Mn", "9d", 0.5, 0, 0.5], ["Ge", "3a", 0, 0, 0]]}}, "values": {"formation_energy_eV_per_atom": -0.272, "energy_above_hull_meV_per_atom": 79, "cohesive_energy_eV_per_atom": 4.09, "band_gap_eV": 0.0, "states_at_fermi_level_per_eV_per_atom": 0.63, "unenhanced_sommerfeld_coefficient_mJ_per_K2_per_mol_of_atoms": 1.5, "density_g_per_cm3": 6.47, "volume_Å3_per_atom": 14.25, "magnetic_order": "ferrimagnetic", "kind_of_order_is_decided_in_this_method": true, "net_moment_μB_per_formula_unit": 1.05, "dimensions_of_bonding": 3, "is_polar": false, "nearest_neighbours_Å": {"Mn–Mn": 2.45, "Mn–Ge": 2.5, "Ti–Ge": 2.88}, "neighbours": {"Ti": "3 Ge at 2.88 Å, 9 Mn (6 at 2.89 and 3 at 2.94 Å) and 4 Ti (3 at 3.02 and 1 at 3.07 Å)", "Mn": "4 Mn at 2.45 Å, 2 Ge at 2.50 Å and 6 Ti (4 at 2.89 and 2 at 2.94 Å) [icosahedron]", "Ge": "6 Mn at 2.50 Å and 6 Ti at 2.88 Å [icosahedron]"}, "lowest_mixture_of_other_formulas": [{"formula": "Ti5Ge3", "space_group": "P6_3/mcm", "share_of_atoms": 0.444, "formation_energy_eV_per_atom": -0.75, "structure_is_from": "the Materials Project"}, {"formula": "Mn", "share_of_atoms": 0.389}, {"formula": "TiMn2", "space_group": "Cmcm", "share_of_atoms": 0.167, "formation_energy_eV_per_atom": -0.107, "structure_is_from": "the Materials Project"}], "energy_above_that_mixture_meV_per_atom": 79}, "notes_on_the_results": {"notes": ["Another structure of this formula, one from Alexandria in space group P6_3/mmc, lies 20 meV per atom below the crystal. That structure has a formation energy of −0.292 eV per atom and 14.1 Å³ per atom, and is listed with 12 atoms in its primitive cell. On its own mesh of k-points, that structure's gap is zero in r²SCAN.", "A non-collinear magnetic order, of which none was calculated, is likely to be lower.", "In its magnetic order, a distortion strains the crystal by up to 2.7% and shifts atoms by up to 0.01 Å, which is averaged out in the structure that is given."]}, "run_times": {"relaxation_and_ground_state": ["The learned potential PET-OMat, first guess at the structure, which DFT may not use (6 atoms): 12 s on 4 vCPUs (Intel Xeon).", "r²SCAN single point, 3 runs (6 atoms, spin-polarised): from 21 s (8×8×8 k-mesh, light settings) to 35 s (5×5×5 k-mesh) on 4 vCPUs (Intel Xeon), summing to 87 s.", "r²SCAN relaxation, 3 runs (spin-polarised): from 7 s (6 atoms, 8×8×8 k-mesh, 7 steps) to 52 s (12 atoms, 256 k-points, 8 steps) on 16 vCPUs, summing to 74 s.", "r²SCAN single point, 20 runs: from 7 s (6 atoms, 8×8×8 k-mesh, light settings) to 34 s (6 atoms, 8×8×8 k-mesh, spin-polarised, light settings) on 4 vCPUs (Intel Xeon), summing to 6.1 min.", "r²SCAN single point, 5 runs (spin-polarised): from 7 s (12 atoms, 256 k-points, light settings) to 15 s (6 atoms, 10×10×10 k-mesh) on 16 vCPUs (Intel Xeon), summing to 59 s.", "r²SCAN single point with band energies (6 atoms, 10×10×10 k-mesh, bands at 672 k-points, spin-polarised): 23 s on 16 vCPUs (Intel Xeon).", "Together these used 73 vCPU-minutes."]}}